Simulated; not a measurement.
{"formula": "CaCuN", "space_group": "P4_2/mmc", "property": "point defect", "of": {"defect": "interstitial Cu"}, "method": {"name": "DD-RSH-CAM supercell at one k-point, with the atoms held where r²SCAN left them after a search in PBEsol, and corrected for its size", "program": "VASP 6.6.1, with our DFT code for the band gap and the permittivities, and pydefect 0.10.1 for the correction"}, "notes": ["Those differ slightly, which adds to the error of any difference between the runs, and can by itself fail a check.", "Where Cu has a partly filled d or f shell, its levels are less sure, since its structures and spins come from semilocal functionals, and a hybrid too can misplace such a shell.", "Only its likeliest places were calculated, so a lower one may have been missed. Only the nearest neighbours are listed, so longer bonds may be left out.", "A shallow level's depth isn't the hybrid's own, since the model takes its mass and permittivity from the study in r²SCAN."], "caution": "Some of these results are doubtful; see the notes after them.", "structure": {"cell": {"a": 3.667, "c": 6.755}, "sites": [["Ca", "2e", 0, 0, 0.25], ["Cu", "2b", 0.5, 0.5, 0], ["N", "2c", 0, 0.5, 0]], "relaxed_in": "r²SCAN", "starting_structure": "a calculated one from the Alexandria database"}, "values": {"host_band_gap_eV": 1.89, "stable_charges": [1, 0], "transition_levels": [{"charges": "+1/0", "above_valence_band_eV": 1.88, "below_conduction_band_eV": 0.01, "kind": "shallow donor"}]}, "ground_state": {"method": "r²SCAN", "program": "our DFT code", "energy_above_hull_meV_per_atom": 0, "magnetic_order": "none"}, "notes_on_the_results": {"notes": ["Charges from +3 to −1 were calculated, in a supercell of 48 atoms whose images lie 10.0 Å apart. There, at one mean-value k-point, away from Γ, VASP relaxed twelve defect structures with PBEsol, and then, with r²SCAN, the best at each charge that the defect held. A relaxation stops, often at its first step in the second functional, once it is predicted to gain under 4 meV more in the first or 8 meV in the second, and that gain is counted. One that runs out of steps may have up to 50 meV left. The size correction (after Kumagai and Oba) uses a static permittivity of 12.2 to 17.6 by axis, from our DFT code's perturbation theory with r²SCAN. That functional gives this crystal a direct gap of only 0.51 eV, so the permittivity is a rough one, from a coarse k-mesh that avoids the points of high symmetry.", "VASP then ran DD-RSH-CAM on four of the defect's structures and on the perfect cell, with the atoms held. Those are the states that were stable in r²SCAN or might become so, with any other spin that lay lowest in PBEsol but that neither of the two could hold, and the hybrid hasn't tested any other charge. The valence-band top is the perfect cell's highest level, moved by r²SCAN's step from its k-point to the true top, and the gap of 1.9 eV is DD-RSH-CAM's by our DFT code. DD-RSH-CAM's share of exact exchange falls from 100% at short range to 10% at long range, which is the inverse of the crystal's electronic permittivity, and is half way between at 0.4 Å. In our tests DD-RSH-CAM gives Cu₂O its measured gap, but makes those of CuCl, CuBr and CuI 0.5 to 0.8 eV too wide.", "As the Fermi level rises through the gap, the defect's charge goes from +1 to 0. (+1/0) is shallow: no deeper state of its electron was found, and a hydrogen-like model with a calculated band mass of 0.25 free-electron masses binds it by roughly 0.014 eV. No negative state was found to be stable in the gap (though the crossing (+1/−1) lies only 0.34 eV inside the conduction band).", "Counting from the valence-band top, the study from r²SCAN's energies, in HSE06's gap of 1.4 eV, has (+1/0) shallow, about 0.014 eV from the conduction-band bottom by a hydrogen-like model.", "At a charge of +1, it has 2 N at 1.97 Å, 2 Cu at 2.28 Å and 1 Ca at 2.39 Å.", "These further numbers aren't settled. Another state at a charge of 0 isn't counted, since some of the charge is in a band. If it is counted, then by DD-RSH-CAM's own states, at +1, 0 and −1, (+1/0) lies 0.17 eV inside the conduction band. The energy of so spread an electron depends on the cell. At its one k-point, the perfect crystal's lowest empty level lies 0.68 eV above the conduction-band bottom, and the electron gains up to 0.20 eV by exchange with itself.", "The remaining notes are on the crystal's structure and ground state.", "In r²SCAN, a gap as narrow as this crystal's is often half the real one, or less."], "on_the_method": {"known_error": "This sort of defect wasn't checked systematically, but donors' levels deeper than 0.1 eV were 0.4 eV from measured ones on average, and anion vacancies' 0.2 eV."}}, "run_times": {"this_property": ["Our DFT code, r²SCAN DFPT permittivity and Born charges with their ground state (6 atoms, 392 k-points, 1,280-point k-mesh for the density and further k-points of its own for the field's response): 42 s on 4 vCPUs (AMD EPYC 9R45).", "Our DFT code, RPA@r²SCAN dielectric matrix at one q-point with its ground state (6 atoms, 8 k-points, 815 empty bands, 150 eV screening cutoff): 17 s on 4 vCPUs (Intel Xeon).", "Our DFT code, DD-RSH-CAM single point (6 atoms, 216 k-points): 42 s on 16 vCPUs (Intel Xeon).", "Our DFT code, DD-RSH-CAM's screened stand-in single point with band energies (6 atoms, 216 k-points, bands at 2 k-points): 86 s on 16 vCPUs (Intel Xeon).", "Our DFT code, r²SCAN single point (6 atoms, 100 k-points): 5 s on 4 vCPUs (Intel Xeon).", "Our DFT code, HSE06 single point with band energies (6 atoms, 216 k-points, bands at 2 k-points): 54 s on 16 vCPUs (Intel Xeon).", "Our DFT code, r²SCAN single point with band energies (6 atoms, 216 k-points, bands at 4 k-points): 5 s on 4 vCPUs (Intel Xeon).", "Our DFT code, r²SCAN DFPT permittivity and Born charges with their ground state (6 atoms, 108 k-points): 2.1 min on 4 vCPUs (Intel Xeon).", "Our DFT code, r²SCAN DFPT Γ-point phonons with their ground state (6 atoms, 108 k-points): 4.4 min on 4 vCPUs (Intel Xeon).", "pydefect, finite-size charge corrections, 13 runs: 2 to 3 s each on 4 vCPUs, summing to 28 s.", "Its runs, timed or not, include those on the perfect crystal, and the semilocal search for the defect's structures."]}}